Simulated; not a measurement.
{"formula": "La3(BO3)S3", "space_group": "P-1", "property": "electronic permittivity and Born charges", "method": {"name": "HSE06 perturbation theory, with the ions held, on the structure from r²SCAN", "program": "dft", "known_error": "In our tests of HSE06 on 19 crystals without moments, the electronic permittivity was typically 2% from the measured one, and at worst 35% too low."}, "notes": ["The indices and the reflectance, at normal incidence, hold well below the gap and above the vibrations, and the polarisability is by Clausius and Mossotti's relation. A single permittivity is a mean over directions, and the single index and the reflectance follow from the mean electronic permittivity. The principal indices are listed lowest first, and the birefringence is their spread.", "Tensors have x along a and y in the plane of a and b, and a Born tensor is that of the atom at its site's listed position, with a row for each direction of the field. An element's sites are numbered in the structure's order.", "The structure's stability wasn't tested in HSE06.", "The remaining notes are on the crystal's structure and ground state.", "The gap in r²SCAN is typically 20 to 30% too narrow, by our tests."], "caution": "Some of these results are doubtful; see the notes after them.", "values": {"electronic_permittivity": 4.98, "refractive_index": 2.23, "principal_refractive_indices": [2.198, 2.237, 2.261], "birefringence": 0.063, "reflectance_below_the_gap": 0.145, "electronic_polarisability_Å3_per_formula_unit": 26.1, "electronic_permittivity_tensor": [[5.01, 0.06, 0.05], [0.06, 5.08, -0.03], [0.05, -0.03, 4.86]], "born_charges_e": [{"site": "La1", "mean": 4.2, "tensor": [[4.22, 0.01, -0.06], [0, 4.02, 0.03], [-0.1, -0.05, 4.35]]}, {"site": "La2", "mean": 4.1, "tensor": [[4.2, -0.11, 0.25], [0.02, 4.35, -0.03], [0.27, 0.03, 3.76]]}, {"site": "La3", "mean": 3.9, "tensor": [[3.97, 0.12, 0.03], [0.01, 4.1, -0.14], [0.02, -0.2, 3.65]]}, {"site": "B", "mean": 2.31, "tensor": [[1.76, 0.63, 0.69], [0.77, 2.53, -0.89], [0.93, -0.63, 2.65]]}, {"site": "O1", "mean": -2.37, "tensor": [[-2.52, 0.22, -0.45], [0.22, -2.16, 0.82], [-0.59, 0.82, -2.43]]}, {"site": "O2", "mean": -2.36, "tensor": [[-1.86, -0.33, -0.06], [-0.46, -2.65, -0.01], [-0.06, 0.06, -2.56]]}, {"site": "O3", "mean": -2.28, "tensor": [[-1.85, -0.45, -0.33], [-0.51, -2.3, 0.16], [-0.5, -0.02, -2.7]]}, {"site": "S1", "mean": -2.5, "tensor": [[-2.92, -0.1, -0.1], [-0.16, -2.81, 0.09], [-0.05, 0, -1.77]]}, {"site": "S2", "mean": -2.47, "tensor": [[-1.95, -0.06, 0.07], [0, -2.38, -0.01], [0.12, -0.04, -3.08]]}, {"site": "S3", "mean": -2.54, "tensor": [[-3.04, 0.08, -0.02], [0.1, -2.69, -0.02], [-0.05, 0.04, -1.87]]}]}, "structure": {"cell": {"a": 4.195, "b": 7.921, "c": 11.562, "alpha": 90.95, "beta": 91.5, "gamma": 90.68}, "sites": [["La", "2i", 0.2257, 0.2451, 0.0062], ["La", "2i", 0.2286, 0.6304, 0.6747], ["La", "2i", 0.268, 0.1387, 0.6471], ["B", "2i", 0.3913, 0.5578, 0.1508], ["O", "2i", 0.2653, 0.6209, 0.0496], ["O", "2i", 0.2832, 0.4056, 0.1918], ["O", "2i", 0.3349, 0.3671, 0.8019], ["S", "2i", 0.2323, 0.6289, 0.4161], ["S", "2i", 0.254, 0.9378, 0.8621], ["S", "2i", 0.2528, 0.1154, 0.3939]], "relaxed_in": "r²SCAN", "starting_structure": "a guess, made by putting other elements into another crystal's structure, and relaxing or resizing it with learned potentials"}, "ground_state": {"method": "r²SCAN", "program": "dft", "energy_above_hull_meV_per_atom": 0, "magnetic_order": "none"}, "notes_on_the_results": {"notes": ["Those differ slightly, which adds to the error of any difference between the runs, and can by itself fail a check.", "The field's k-mesh was a little too coarse. So HSE06's response is corrected by two thirds of the change that r²SCAN shows from that mesh to a converged one, since HSE06's electronic permittivity changed by about that share in our tests. Uncorrected, the mean electronic permittivity is 4.94."]}, "run_times": {"this_property": ["HSE06 single point (20 atoms, 16 k-points): 12 s on 16 vCPUs (AMD EPYC).", "HSE06 DFPT permittivity and Born charges with their ground state (20 atoms, 16 k-points): 7.1 min on 32 vCPUs (AMD EPYC).", "r²SCAN DFPT permittivity and Born charges with their ground state (20 atoms, 16 k-points): 44 s on 16 vCPUs (AMD EPYC).", "r²SCAN DFPT permittivity and Born charges with their ground state (20 atoms, 40 k-points, further k-points of its own for the field's response): 45 s on 16 vCPUs (AMD EPYC).", "Together these used 4.3 vCPU-hours."]}}